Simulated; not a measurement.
{"formula": "SrMn2Pt3", "space_group": "P6/mmm", "property": "magnetic ground state among collinear orders", "method": {"name": "r²SCAN", "program": "dft", "known_error": "On metals of V to Ni other than oxides and halides in our tests, it told rightly whether a magnet has a net moment or is an antiferromagnet in 82 of 96, made strong magnets' net moments 14% too large on average, and gave moments to 13 of 22 that have no magnetic order. Its competing phases and elements may have used any of our builds. Put on one zero, their energies agreed within 0.13 meV per atom in nine of ten, but about one magnetic run in fifty ended in another state."}, "notes": ["The moments are spins alone, and a site's is that within a sphere whose radius is about 0.4 of its atom's shortest bond.", "The values with spin–orbit coupling rest on a further run, with no atom moved and the spins started along c. All the others leave it out.", "Plain r²SCAN's moments in the antiferromagnetic metals that we tested were about right where the measured ones are large, but 1 to 2 μB too high where those are about 2 μB or less. Plain r²SCAN also gives moments, small or large, to many metals that have no magnetic order.", "r²SCAN's large moments on Mn made several metals' volumes over 5% too large in our tests."], "caution": "Some of these results are doubtful; see the notes after them.", "structure": {"cell": {"a": 5.627, "c": 4.109}, "sites": [["Sr", "1a", 0, 0, 0], ["Mn", "2c", "1/3", "2/3", 0], ["Pt", "3g", 0.5, 0, 0.5]], "relaxed_in": "r²SCAN", "starting_structure": "a calculated one from the Alexandria database"}, "values": {"magnetic_order": "antiferromagnetic", "kind_of_order_is_decided_in_this_method": true, "net_moment_μB_per_formula_unit": 0.0, "site_moments_μB": {"Mn": [3.98, -3.98]}, "with_spin_orbit": {"sizes_of_spin_moments_μB": {"Mn": 3.97}}, "without_it_on_the_same_k_points": {"sizes_of_spin_moments_μB": {"Mn": 3.98}}, "list_of_orders": [{"order": "spins opposed in none of the Mn–Mn pairs at 3.27 Å and all at 4.08 Å", "energy_meV_per_magnetic_atom": -12.7}, {"order": "the ground state's order (spins opposed in all of the Mn–Mn pairs at 3.27 Å and none at 4.08 Å)", "energy_meV_per_magnetic_atom": -12.6}, {"order": "spins opposed in 2/3 of the Mn–Mn pairs at 3.27 Å and none at 4.08 Å", "energy_meV_per_magnetic_atom": -8.1}, {"order": "spins opposed in 1/3 of the Mn–Mn pairs at 3.27 Å and none at 4.08 Å", "energy_meV_per_magnetic_atom": 0.0}, {"order": "parallel spins", "energy_meV_per_magnetic_atom": 0}]}, "ground_state": {"method": "r²SCAN", "program": "dft", "energy_above_hull_meV_per_atom": 75}, "notes_on_the_results": {"notes": ["By their coarse meshes of k-points, the list's energies can be several meV off.", "Spins are opposed in all of the Mn–Mn pairs at 3.25 Å and in none at 4.11 Å. The spins form alternating (100) layers, 1.6 to 3.2 Å apart.", "This is the lowest state found from eight collinear starts. The list's distances and energies, per Mn, are from rougher runs with fewer k-points, on the structure relaxed from parallel spins. With the two compared states relaxed and with the full k-points, this state lies 9.6 meV per Mn below parallel spins. The order that is lowest in the list has no final run to set against this one, so the pattern of the opposed spins is in doubt. The list leaves out further states, from +3.4 up."]}}